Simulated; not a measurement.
{"formula": "Zr2RhAu3", "space_group": "P4mm", "property": "plasma frequency and Fermi velocity", "method": {"name": "r²SCAN", "program": "The DFT code and BoltzTraP2 26.3.1", "known_error": "In our tests on 28 metals, its plasma frequencies missed the measured ones by 13% in the median and were mostly too high, most of all in the magnets Fe and FeSn, at 1.7 and 2.6 times the measured."}, "notes": ["BoltzTraP2 interpolated the bands from 192 irreducible k-points. The sums over the Fermi surface are at 300 K, without spin–orbit coupling. The plasma frequency is Drude's, unscreened. All electrons are taken to have one mean free path λ, which isn't calculated. Correlations that make electrons heavier are left out."], "values": {"plasma_frequency_eV": 3.26, "rms_fermi_velocity_1e5_m_per_s": 3.67, "resistivity_times_mean_free_path_1e-16_ohm_m2": 18.7, "lowest_plasma_frequency_eV": 2.24, "highest_plasma_frequency_eV": 3.66, "resistivity_times_mean_free_path_along_best_axis_1e-16_ohm_m2": 15.0, "resistivity_times_mean_free_path_along_worst_axis_1e-16_ohm_m2": 37.0}, "structure": {"cell": {"a": 3.535, "c": 8.709}, "sites": [["Zr", "1a", 0, 0, 0], ["Zr", "1b", 0.5, 0.5, 0.4815], ["Rh", "1a", 0, 0, 0.3306], ["Au", "1a", 0, 0, 0.658], ["Au", "1b", 0.5, 0.5, 0.1597], ["Au", "1b", 0.5, 0.5, 0.8283]], "relaxed_in": "r²SCAN", "starting_structure": "a calculated one from the Open Quantum Materials Database"}, "ground_state": {"method": "r²SCAN", "program": "dft", "energy_above_hull_meV_per_atom": 0, "magnetic_order": "none"}, "notes_on_the_results": {"notes": ["The plasma frequency is 3.66 eV in the ab plane and 2.24 along c, with a root mean square of 3.26. On their own k-mesh, these sums have 0.55 states per eV and atom at the Fermi level.", "The resistivity times λ is 15.0 × 10⁻¹⁶ Ω m² in the ab plane and 37.0 along c, with a harmonic mean of 18.7."]}, "run_times": {"this_property": ["r²SCAN single point with band energies, 3 runs (6 atoms, 384 k-points): from 17 s (bands at 84 k-points) to 38 s (bands at 320 k-points) on 4 vCPUs (AMD EPYC), summing to 75 s.", "BoltzTraP2, band interpolation and Boltzmann transport, 2 runs (6 atoms, 3 bands): 4 s (192 irreducible k-points) and 5 s (84 irreducible k-points) on 4 vCPUs (AMD EPYC).", "Together these used 5.6 vCPU-minutes."]}}